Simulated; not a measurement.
{"formula": "BeO", "space_group": "P4_2/mnm", "property": "quasiparticle band gap", "method": {"name": "G₀W₀ from r²SCAN, without phonons or spin–orbit coupling", "program": "dft", "known_error": "In our tests on 11 crystals to which it gave over 7 eV, G₀W₀ from r²SCAN missed the measured band gap by 0.45 eV on average and by up to 0.9, and was too wide in all five oxides and too narrow in three of four fluorides."}, "notes": ["Excitons absorb light below this gap: by some tens of meV in a covalent semiconductor, by up to several tenths of an eV in an oxide, and by 1 to 4 eV where molecular ions or separate groups, such as NO₂⁻ or VO₄³⁻, hold them.", "The DFT code gives the quasiparticle levels, and our own scripts extrapolate them in plane waves and k-points and interpolate them onto a denser mesh of k-points.", "Coordinates of k are in the reciprocal axes of the conventional cell.", "The remaining notes are on the crystal's structure and ground state.", "A real form can lie above another if it is made at high pressure or temperature. DFT can also misrank two forms, as r²SCAN puts rutile above anatase, and hcp Co above bcc."], "caution": "The crystal's structure or ground state is in some doubt; see the notes after the results.", "structure": {"cell": {"a": 4.604, "c": 2.683}, "sites": [["Be", "4f", 0.1733, 0.1733, 0], ["O", "4g", 0.1889, 0.8111, 0]], "relaxed_in": "r²SCAN", "starting_structure": "a calculated one from the Materials Project"}, "values": {"band_gap_eV": 10.75, "gap_type": "indirect, but nearly direct", "valence_top_at": "near k = (0.07, 0.07, 0.02)", "conduction_bottom_at": "Γ", "least_direct_gap_eV": 10.78, "least_direct_gap_at": "Γ", "numerical_error_eV": 0.07, "quasiparticle_weight_at_valence_top": 0.83, "quasiparticle_weight_at_conduction_bottom": 0.87, "gap_between_the_same_states_in_r²SCAN_eV": 8.09, "gap_between_the_same_states_with_bare_exchange_eV": 18.1}, "measured": ["Measured on BeO (bromellite, P63mc): band gap 10.2 eV.", "Measured on BeO (P63mc): band gap 10.59 eV (ground-state structure, not zinc-blende).", "Measured on BeO (P63mc): band gap 10.6 eV.", "Measured on BeO (P63mc): band gap 10.4 eV.", "Measured on BeO (adamantine): band gap 10.5 eV (300 K).", "Measured on BeO (wurtzite, P63mc): band gap 10.59 eV."], "ground_state": {"method": "r²SCAN", "program": "dft", "energy_above_hull_meV_per_atom": 15, "band_gap_eV": 8.09, "magnetic_order": "none"}, "notes_on_the_results": {"notes": ["At their nearest, the two edges' k-points lie 0.14 Å⁻¹ apart.", "On 128 k-points, with the screening and the empty bands cut off at 100 eV, G₀W₀'s gap is an unconverged 10.17 eV. Extrapolating the mesh, from 54 and 128 points, changes that by −0.01 eV. Extrapolating the basis, by runs with harder PAW files and cutoffs of up to 400 eV on a coarser mesh, and by a remainder that is fitted to higher cutoffs in small cells, changes it by +0.59 eV. An edge lies between the mesh's points, where the correction is interpolated. The numerical error is about ±0.07 eV, mostly from the basis.", "Leaving out phonons usually makes so wide a gap wider than the real one, but G₀W₀ itself can fall short here, and the two errors then partly cancel: against measured gaps with the phonons' narrowing removed, G₀W₀ from r²SCAN was 0.3 eV too narrow in MgO and 0.9 in LiF.", "The remaining notes are on the crystal's structure and ground state.", "The crystal lies 15 meV per atom above another structure of this formula, a measured one (COD 9008861) in space group P6_3mc."]}, "run_times": {"this_property": ["G₀W₀@r²SCAN quasiparticle energies with their ground state, 6 runs (8 atoms): from 6 s (8 k-points, 145 bands, 100 eV screening cutoff) to 24 s (8 k-points, 1,053 bands, 400 eV screening cutoff) on 4 vCPUs (AMD EPYC), summing to 74 s.", "r²SCAN single point with band energies (8 atoms, 160 k-points, bands at 28 k-points): 6 s on 4 vCPUs (AMD EPYC).", "Together these used 5.3 vCPU-minutes."]}}